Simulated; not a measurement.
{"formula": "C12H12Cl3N2Sb", "space_group": "P-1", "property": "Bader charges", "method": {"name": "r²SCAN+rVV10, with Bader's analysis of the density", "program": "our DFT code", "known_error": "In our tests on over 100 crystals, our DFT code's and VASP's mean charges of an element differed by 0.01 e in the median, and by about 0.3 e at most, in perchlorates, where our DFT code's match a calculation with all the electrons."}, "notes": ["Sites are numbered by element in the order of the structure's list, and are given only where an element's atoms differ by 0.05 e or more.", "A Bader charge is not an oxidation state: in a salt it's usually smaller, and in an alloy it also counts how the atoms share the space.", "Our own script averages the atoms' charges, and gives any maximum of the density on a bond between two like atoms of a non-metal or metalloid to those atoms.", "The values leave out spin–orbit coupling.", "The remaining notes are on the crystal's structure and ground state.", "The gap in r²SCAN+rVV10 is typically 20 to 30% too narrow, by our tests."], "structure": {"cell": {"a": 8.856, "b": 9.083, "c": 9.607, "alpha": 73.62, "beta": 74.04, "gamma": 76.96}, "sites": [["N", "2i", 0.0823, 0.0746, 0.2368], ["N", "2i", 0.2882, 0.2445, 0.7533], ["H", "2i", 0.0619, 0.4329, 0.2785], ["H", "2i", 0.1062, 0.7656, 0.6884], ["H", "2i", 0.1089, 0.3698, 0.8829], ["H", "2i", 0.2665, 0.5769, 0.8512], ["H", "2i", 0.2832, 0.9257, 0.1628], ["H", "2i", 0.3218, 0.419, 0.4012], ["H", "2i", 0.3186, 0.5247, 0.1294], ["H", "2i", 0.3454, 0.6735, 0.4157], ["H", "2i", 0.4685, 0.1125, 0.123], ["H", "2i", 0.4985, 0.2904, 0.3492], ["H", "2i", 0.4799, 0.1322, 0.624], ["H", "2i", 0.4903, 0.3859, 0.0854], ["C", "2i", 0.0212, 0.2132, 0.2689], ["C", "2i", 0.1153, 0.3229, 0.2491], ["C", "2i", 0.2305, 0.3655, 0.8167], ["C", "2i", 0.2401, 0.0395, 0.1868], ["C", "2i", 0.2788, 0.2903, 0.1937], ["C", "2i", 0.3184, 0.4802, 0.7987], ["C", "2i", 0.3414, 0.1439, 0.1643], ["C", "2i", 0.3821, 0.4086, 0.1692], ["C", "2i", 0.429, 0.4046, 0.3135], ["C", "2i", 0.438, 0.2319, 0.6732], ["C", "2i", 0.4661, 0.6584, 0.3496], ["C", "2i", 0.4737, 0.471, 0.7115], ["Sb", "2i", 0.0836, 0.0838, 0.783], ["Cl", "2i", 0.0477, 0.6914, 0.3826], ["Cl", "2i", 0.22, 0.814, 0.9548], ["Cl", "2i", 0.2635, 1.0027, 0.5698]], "relaxed_in": "r²SCAN+rVV10", "starting_structure": "a measured one from the Crystallography Open Database"}, "values": {"mean_charges_e": {"N": -1.38, "H": 0.08, "C": 0.17, "Sb": 1.72, "Cl": -0.64}, "charges_of_unlike_sites_e": {"H1": 0.1, "H2": 0.1, "H3": 0.07, "H4": 0.11, "H5": 0.11, "H6": 0.04, "H7": 0.05, "H8": 0.09, "H9": 0.09, "H10": 0.05, "H11": 0.1, "H12": 0.04, "C1": 0.52, "C2": -0.01, "C3": 0.51, "C4": 0.5, "C5": 0.0, "C6": -0.04, "C7": -0.02, "C8": 0.02, "C9": 0.02, "C10": 0.52, "C11": -0.02, "C12": -0.01, "Cl1": -0.63, "Cl2": -0.71, "Cl3": -0.59}, "mean_basin_volumes_Å3": {"N": 14.4, "H": 6.3, "C": 10.2, "Sb": 19.8, "Cl": 33.1}}, "ground_state": {"method": "r²SCAN+rVV10", "program": "our DFT code", "energy_above_hull_meV_per_atom": 190, "magnetic_order": "none"}, "run_times": {"this_property": ["Our DFT code, r²SCAN+rVV10 single point with Bader charges (60 atoms, 60 k-points): 37 s on 16 vCPUs (AMD EPYC)."]}}